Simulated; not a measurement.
{"formula": "TiS3", "space_group": "P2_1/m", "property": "the optical frequencies, with the atoms that move in each", "method": {"name": "lattice dynamics at Γ, starting from the crystal as relaxed in vdW-DF2", "program": "VASP 6.6.1", "run_in": "vdW-DF2", "as_run": ["VASP calculated the vibrations at Γ from displacements in vdW-DF2, for the relaxed crystal."], "in_general": "The harmonic frequencies at the zone centre of the primitive cell are calculated in the ground state's own method and magnetic order, for a metal or an insulator. They leave out the longitudinal shift, anharmonicity and the rest of the zone, so they can't show that a crystal is stable. Against 15 or more crystals' measurements, r²SCAN's and HSE06's highest frequency was typically 2 or 3% off, more if soft. Our DFT code gives the force constants, or VASP the forces on displaced atoms, from which our own scripts take them. The scripts impose the crystal's symmetry and the acoustic sum rule, and find the modes."}, "notes": ["VASP calculated the vibrations at Γ from displacements in vdW-DF2, for the relaxed crystal."], "structure": {"cell": {"a": 5.213, "b": 3.507, "c": 9.15, "beta": 96.6}, "sites": [["Ti", "2e", 0.2208, 0.25, 0.35], ["S", "2e", 0.0147, 0.25, 0.8178], ["S", "2e", 0.6166, 0.25, 0.8212], ["S", "2e", 0.7397, 0.25, 0.4524]], "relaxed_in": "vdW-DF2", "starting_structure": "a measured one from the Crystallography Open Database"}, "values": {"lowest_optical_vibration_at_Γ_in_cm⁻¹": 52, "highest_vibration_at_Γ_without_the_longitudinal_shift_in_cm⁻¹": 513}, "notes_on_the_results": {"notes": ["Optical vibrations at Γ in cm⁻¹, each with the element that has the largest share of its kinetic energy: 52 (100% S), 63 (100% S), 70 (70% S), 101 (93% S), 104 (68% S), 105 (77% S), 159 (70% S), 165 (96% S), 190 (98% S), 208 (89% S), 224 (58% Ti), 229 (65% Ti), 259 (73% S), 272 (81% S), 275 (83% S), 277 (78% S), 282 (54% Ti), 328 (53% S), 356 (53% S), 509 (98% S), 513 (98% S). In a polar crystal these are the transverse frequencies.", "Each element's frequency in cm⁻¹, if one of its atoms moved in every primitive cell, all in step, with the other atoms held, as a root mean square over sites and directions: Ti 228 and S 247. That leaves out the forces between an atom and its own copies, the nearest 3.5 Å away, so an atom that moved alone could be far faster. The root mean square of all the frequencies at Γ, with the three acoustic ones as zero, is 242 cm⁻¹."]}, "run_times": {"this_calculation": ["VASP, vdW-DF2 forces in one displaced cell for Γ phonons, 32 runs (8 atoms): from 2.1 min (252 k-points) to 17 min (900 k-points) on 16 vCPUs, summing to 3.0 h."]}}